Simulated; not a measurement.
{"formula": "Ni3In", "space_group": "Pm-3m", "property": "electric field gradients and quadrupole couplings", "method": {"name": "r²SCAN", "program": "our DFT code", "known_error": "In our tests on 74 crystals, none a known magnet or with a U, 83 quadrupole couplings lay typically 10% from the measured ones, but small ones can be far off, and in four salts with nearly degenerate d orbitals Fe's Mössbauer splittings were mostly 1.6 to 3 times too large."}, "notes": ["The gradients are for atoms at rest. Vzz is the tensor's principal value of largest size. A coupling is the size of eQVzz/h, for the isotope's tabulated quadrupole moment Q (Stone, IAEA, INDC(NDS)-0833, 2021).", "Spin–orbit coupling is left out, which can move the gradients at and beside In. In our tests it moved some heavy elements' by next to nothing, and Bi's in Bi₂Se₃ by over half.", "The gradient at Ni is less sure than the known error says. In our repeats of gradients over 0.3 × 10²¹ V/m² that passed our other checks, our DFT code's and VASP's sizes differed by over a quarter at 17 of 48 sites of Ni and 12 of 44 of Ir, against 4% of all others.", "The gradients are those of the magnetic state, whose order, uneven filling of the orbitals or slight distortion can give a site a gradient or an asymmetry that the structure's symmetry forbids. Where it makes a site's atoms differ, the largest is given. An NQR line leaves out the hyperfine field of that order, which would split it.", "The remaining notes are on the crystal's structure and ground state.", "A real form can lie above another if it is made at high pressure or temperature. DFT can also misrank two forms, as r²SCAN puts rutile above anatase, and hcp Co above bcc.", "r²SCAN can give a metal moments that are too large, or that the real one lacks, and can choose the wrong order."], "caution": "The crystal's structure or ground state is in some doubt; see the notes after the results.", "values": {"sites": {"Ni": {"Vzz_1e21_V_per_m2": -0.7, "asymmetry": 0.0, "Vzz_axis": "along ⟨100⟩", "isotope": "61Ni", "quadrupole_coupling_size_MHz": 2.74, "highest_NQR_line_MHz": 1.37}, "In": {"Vzz_1e21_V_per_m2": 0.0}}}, "structure": {"cell": {"a": 3.699}, "sites": [["Ni", "3c", 0, 0.5, 0.5], ["In", "1a", 0, 0, 0]], "relaxed_in": "r²SCAN", "starting_structure": "a calculated one from the Materials Project"}, "ground_state": {"method": "r²SCAN", "program": "our DFT code", "energy_above_hull_meV_per_atom": 71, "magnetic_order": "ferromagnetic"}, "notes_on_the_results": {"notes": ["By Löwdin's projections, Ni's d orbitals hold 8.89 electrons, and dxy + dx²−y² − (dxz + dyz)/2 − dz² is +0.06, with z along the axis of Vzz. These counts move charge from anions to cations, so they compare only between sites with like neighbours, and to about 0.03 electron. A positive imbalance makes Vzz more positive, but uneven p orbitals, which aren't counted, often outweigh it.", "The remaining notes are on the crystal's structure and ground state.", "Another structure of this formula, one from the Materials Project in space group P6_3/mmc, lies 20 meV per atom below the crystal."]}, "run_times": {"this_property": ["Our DFT code, r²SCAN single point with electric field gradients (4 atoms, 21,296 k-points, spin-polarised): 26 s on 16 vCPUs (Intel Xeon).", "Our DFT code, r²SCAN single point with electric field gradients (4 atoms, 8,788 k-points, spin-polarised): 1.8 min on 4 vCPUs (Intel Xeon).", "Our DFT code, r²SCAN single point (4 atoms, 4,394 k-points, spin-polarised): 29 s on 4 vCPUs (Intel Xeon).", "Together these used 16 vCPU-minutes."]}}